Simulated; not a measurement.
{"material": "W on c-BN(001)", "family": "contacts to nitride semiconductors", "design": {"semiconductor": "c-BN", "face": "(001)", "contact": "W"}, "name": "W on c-BN(001)", "semiconductor": "c-BN", "semiconductor_face": "(001)", "contact": "W", "contact_structure": "bcc", "contact_space_group": "Im-3m", "spin": "none, so any magnetic order is left out", "terminating_element": null, "segregated_element": null, "method": "Periodic cells of alternating semiconductor and contact, each with two interfaces and its own orientation of the contact, which takes the strain. The learned potential PET-MAD chose each cell's endings and arrangement. Our DFT code then relaxed all but the semiconductor's middle in r²SCAN (PAW, 480 eV). A barrier joins r²SCAN's Fermi level to the bulk's HSE06 band edges through the electrostatic potential in that middle, with spin–orbit coupling in the valence edge. It and the interface energy are means of the cell's two interfaces. The interface energy is against the bulk semiconductor and the strained contact, whose strain energy is the learned potential's, at the chemical potentials given, which are in the middle of any range that is left free, and against the pure element for any added atoms. That with no reservoir has each cell at the potentials that favour it least, of those that the two crystals allow. A relaxation has settled once its forces are under 0.12 eV/Å and the next step promises under 0.03 eV, or once they are under 0.35 eV/Å and two steps have gained under 0.03 eV.", "check_against_measurements": {"summary": "This method failed its comparison with measurements on such contacts. Against published electron barriers of 13 contacts on GaN and AlN, it was 1.16 eV off (root mean square), though studies of n-type and p-type layers differ by more than that among themselves. Within one study, the difference between two contacts was 1.00 eV off, which is worse than the 0.42 eV of predicting none. AlGaN₂, BN, most compounds and interface energies are unchecked. That comparison came before the search was made to favour stoichiometric faces, and a rerun of most of its cases was still worse than predicting none. The calculated gaps of GaN and AlN are 3.15 and 5.61 eV, against a measured 3.43 (Liu et al., MRS Proceedings) and 6.02 (Physical Review B 82, 075208, 2010). So these values are this method's, and aren't known to be a real contact's.", "properties": {}}, "notes": ["with one cell, the barrier is that of the arrangement found, and another search could give a different one", "every interface is clean and at 0 K; the search lets the outer 3 to 4 Å of each crystal mix, which for a reactive metal can take up most or all of the contact, as that may be only 11 Å thick", "the search is short and can miss the lowest arrangement, and the barriers have no image lowering or band bending", "the k-mesh is shifted to leave out the zone's centre, so states at a band's very edge aren't sampled; a negative barrier means that the Fermi level lies in the band, and its size is rough", "VASP supplied the band edges' small steps from the k-mesh to the true extrema, and the spin–orbit shift", "in choosing the cells, any more or less N than a stoichiometric face has was priced at whichever end of the semiconductor's range of chemical potentials favours it least"], "electron_barrier_eV": 3.2, "hole_barrier_eV": 2.58, "hse06_band_gap_eV": 5.78, "interface_energy_J_per_m2": 5.13, "interface_energy_with_no_reservoir_J_per_m2": 5.13, "values_are": "means over the cells", "cells_without_a_result": 0, "barrier_standard_error_eV": 0.27, "barrier_standard_error_is": "from the 0.27 eV by which such a contact's cells usually scatter", "chemical_potentials_against_the_elements_eV": {"B": -1.32, "N": -1.32, "W": 0.0}, "cells": [{"contact_face": "(100)", "contact_strains_percent": [2.0, 2.0], "area_angstrom2": 52.2, "formula": "B85N85W45", "electron_barrier_eV": 3.2, "hole_barrier_eV": 2.58, "interface_energy_J_per_m2": 5.13, "rough_electron_barriers_at_the_semiconductors_upper_and_lower_faces_from_the_field_in_its_middle_eV": [2.96, 3.44], "k_mesh": [4, 4, 1], "largest_force_eV_per_angstrom": 0.254, "relaxation_settled": true, "thickest_mixed_layer_angstrom": 0.0, "contact_atoms": 45, "contact_atoms_over_3.6_angstrom_from_the_semiconductors": 25, "structure_from_the_learned_potential": {"lattice_angstrom": [[5.11, 5.11, 0.0], [-5.11, 5.11, 0.0], [-0.252, 1.89, 33.756]], "species": ["W", "W", "W", "W", "W", "W", "W", "W", "W", "W", "W", "W", "W", "W", "W", "B", "B", "B", "B", "N", "N", "N", "N", "N", "N", "N", "N", "B", "B", "B", "B", "B", "B", "B", "B", "N", "N", "N", "N", "N", "N", "N", "N", "B", "B", "B", "B", "B", "B", "B", "B", "N", "N", "N", "N", "N", "N", "N", "N", "B", "B", "B", "B", "B", "B", "B", "B", "N", "N", "N", "N", "N", "N", "N", "N", "B", "B", "B", "B", "B", "B", "B", "B", "N", "N", "N", "N", "N", "N", "N", "N", "B", "B", "B", "B", "B", "B", "B", "B", "N", "N", "N", "N", "N", "N", "N", "N", "B", "B", "B", "B", "B", "B", "B", "B", "N", "N", "N", "N", "N", "N", "N", "N", "B", "B", "B", "B", "B", "B", "B", "B", "N", "N", "N", "N", "N", "N", "N", "N", "B", "B", "B", "B", "B", "B", "B", "B", "N", "N", "N", "N", "N", "N", "N", "N", "B", "B", "B", "B", "B", "B", "B", "B", "N", "N", "N", "N", "N", "N", "N", "N", "B", "B", "B", "B", "B", "B", "B", "B", "N", "N", "N", "N", "N", "B", "W", "W", "W", "W", "W", "W", "W", "W", "W", "W", "W", "W", "W", "W", "W", "W", "W", "W", "W", "W", "W", "W", "W", "W", "W", "W", "W", "W", "W", "W"], "cartesian_positions_angstrom": [[-2.553, 7.661, -13.052], [0.505, 6.635, -13.017], [-0.502, 3.578, -13.018], [-3.574, 4.598, -13.016], [3.578, 5.614, -13.015], [2.558, 7.659, -11.578], [-1.514, 5.696, -11.447], [1.519, 4.523, -11.449], [0.556, 1.51, -11.416], [-0.549, 8.71, -11.412], [-2.558, 7.664, -10.063], [0.9, 6.458, -9.824], [-0.897, 3.759, -9.824], [3.806, 6.109, -9.796], [-3.798, 4.105, -9.794], [1.148, 3.987, -8.98], [-1.142, 6.228, -8.984], [-1.017, 8.931, -8.955], [1.006, 1.285, -8.958], [1.274, 7.725, -8.186], [-1.276, 2.489, -8.185], [1.296, 2.594, -8.165], [-1.293, 7.619, -8.168], [-1.276, 5.09, -8.083], [1.275, 5.128, -8.078], [-3.855, 5.228, -8.05], [3.851, 4.991, -8.048], [-2.557, 2.554, -7.31], [-0.074, 2.552, -7.232], [0.073, 7.668, -7.228], [-2.551, 5.108, -7.215], [2.55, 5.103, -7.212], [-0.001, 5.106, -7.191], [2.559, 2.548, -7.184], [5.11, 5.109, -7.166], [2.556, 6.389, -6.332], [-2.555, 3.824, -6.329], [-0.014, 3.816, -6.315], [0.013, 6.394, -6.312], [-2.545, 6.389, -6.302], [-0.009, 1.291, -6.305], [0.009, 8.931, -6.302], [2.547, 3.818, -6.304], [-1.288, 3.828, -5.415], [1.293, 6.396, -5.416], [-1.291, 1.291, -5.415], [1.292, 8.935, -5.412], [1.269, 3.819, -5.408], [-1.27, 6.4, -5.404], [1.279, 1.287, -5.403], [-1.277, 8.935, -5.403], [-1.278, 5.111, -4.514], [1.275, 5.11, -4.516], [-3.833, 5.111, -4.507], [3.828, 5.114, -4.512], [-1.289, 2.556, -4.506], [1.286, 7.665, -4.51], [1.272, 2.554, -4.5], [-1.276, 7.666, -4.502], [5.107, 5.11, -3.604], [-0.005, 2.558, -3.607], [-2.558, 2.55, -3.604], [-2.551, 5.114, -3.605], [2.555, 2.557, -3.605], [2.552, 5.11, -3.604], [-0.002, 5.107, -3.607], [0.006, 7.667, -3.61], [0.0, 1.278, -2.71], [0.0, 3.832, -2.71], [-2.555, 3.832, -2.71], [-2.555, 6.387, -2.71], [2.555, 3.832, -2.71], [2.555, 6.387, -2.71], [0.0, 6.387, -2.71], [0.0, 8.942, -2.71], [-3.832, 3.832, -1.807], [1.278, 1.278, -1.807], [3.832, 6.387, -1.807], [-1.278, 3.832, -1.807], [-1.278, 6.387, -1.807], [3.832, 3.832, -1.807], [1.278, 3.832, -1.807], [1.278, 6.387, -1.807], [-3.832, 5.11, -0.903], [1.278, 2.555, -0.903], [-1.278, 2.555, -0.903], [-1.278, 5.11, -0.903], [-1.278, 7.665, -0.903], [3.832, 5.11, -0.903], [1.278, 5.11, -0.903], [1.278, 7.665, -0.903], [-2.555, 2.555, 0.0], [-2.555, 5.11, 0.0], [5.11, 5.11, 0.0], [0.0, 2.555, 0.0], [0.0, 5.11, 0.0], [0.0, 7.665, 0.0], [2.555, 2.555, 0.0], [2.555, 5.11, 0.0], [-2.555, 3.832, 0.903], [-2.555, 6.387, 0.903], [0.0, 1.278, 0.903], [0.0, 3.832, 0.903], [0.0, 6.387, 0.903], [0.0, 8.942, 0.903], [2.555, 3.832, 0.903], [2.555, 6.387, 0.903], [3.832, 6.387, 1.807], [-1.278, 3.832, 1.807], [-3.832, 3.832, 1.807], [1.278, 1.278, 1.807], [1.278, 3.832, 1.807], [1.278, 6.387, 1.807], [-1.278, 6.387, 1.807], [3.832, 3.832, 1.807], [-1.278, 2.555, 2.71], [-1.278, 5.11, 2.71], [-3.832, 5.11, 2.71], [1.278, 2.555, 2.71], [1.278, 5.11, 2.71], [1.278, 7.665, 2.71], [-1.278, 7.665, 2.71], [3.832, 5.11, 2.71], [5.105, 5.106, 3.604], [0.001, 2.554, 3.605], [2.556, 7.665, 3.603], [-2.555, 5.104, 3.61], [2.557, 2.554, 3.608], [2.557, 5.106, 3.606], [0.007, 5.102, 3.605], [-0.0, 7.655, 3.608], [0.003, 6.375, 4.505], [2.556, 6.388, 4.51], [-2.554, 3.826, 4.507], [-2.557, 6.383, 4.506], [0.002, 1.276, 4.503], [0.004, 8.936, 4.503], [2.551, 3.831, 4.514], [0.005, 3.827, 4.505], [3.837, 3.837, 5.394], [-1.272, 6.38, 5.394], [3.837, 6.404, 5.399], [-1.27, 3.831, 5.395], [-3.834, 3.836, 5.404], [1.278, 1.279, 5.404], [1.275, 6.386, 5.412], [1.275, 3.836, 5.417], [3.831, 5.127, 6.287], [-1.276, 7.659, 6.295], [-1.289, 2.566, 6.307], [-1.264, 5.097, 6.3], [-3.843, 5.114, 6.304], [1.27, 7.666, 6.317], [1.27, 2.549, 6.32], [1.271, 5.117, 6.331], [-2.542, 5.091, 7.175], [5.091, 5.133, 7.189], [2.566, 5.132, 7.184], [-2.549, 7.643, 7.176], [-0.007, 7.656, 7.198], [-0.018, 2.571, 7.204], [-2.562, 2.571, 7.211], [-0.003, 5.106, 7.232], [-2.548, 6.328, 8.064], [2.568, 3.85, 8.074], [-0.007, 8.956, 8.091], [-2.534, 3.856, 8.111], [-0.047, 1.308, 8.14], [2.569, 6.385, 8.133], [-0.021, 6.402, 8.138], [-0.008, 3.807, 8.145], [-1.275, 8.939, 8.836], [-3.839, 6.348, 8.961], [-1.317, 1.607, 9.001], [-1.302, 6.223, 9.006], [1.283, 3.821, 9.029], [-3.796, 3.85, 9.037], [1.271, 6.395, 9.071], [-1.28, 3.771, 9.093], [1.586, 2.476, 9.797], [-3.93, 5.118, 9.864], [1.152, 5.091, 9.883], [1.414, 7.694, 9.883], [-1.331, 8.746, 10.229], [-2.016, 7.38, 10.306], [-0.764, 5.352, 11.083], [-1.81, 2.478, 11.107], [-3.881, 6.346, 11.454], [0.353, 8.523, 11.46], [2.279, 4.522, 11.514], [0.259, 3.425, 12.917], [-1.764, 7.429, 12.901], [-2.758, 4.411, 12.938], [4.296, 5.524, 12.946], [1.276, 6.5, 12.945], [-0.756, 5.452, 14.45], [-1.784, 2.403, 14.472], [1.283, 1.37, 14.494], [0.26, 8.521, 14.494], [2.295, 4.428, 14.505], [-1.782, 7.502, 16.04], [-2.806, 4.44, 16.049], [1.283, 6.48, 16.053], [0.264, 3.413, 16.052], [4.349, 5.456, 16.047], [2.306, 4.438, 17.608], [1.284, 1.371, 17.612], [0.261, 8.526, 17.61], [-0.761, 5.459, 17.606], [-1.782, 2.396, 17.611], [1.284, 6.482, 19.177], [0.265, 3.417, 19.184], [4.345, 5.462, 19.183], [-1.784, 7.507, 19.176], [-2.804, 4.44, 19.144]]}, "structure_relaxed_in_r2scan": {"lattice_angstrom": [[5.11, 5.11, 0.0], [-5.11, 5.11, 0.0], [-0.324, 1.784, 33.763]], "species": ["W", "W", "W", "W", "W", "W", "W", "W", "W", "W", "W", "W", "W", "W", "W", "B", "B", "B", "B", "N", "N", "N", "N", "N", "N", "N", "N", "B", "B", "B", "B", "B", "B", "B", "B", "N", "N", "N", "N", "N", "N", "N", "N", "B", "B", "B", "B", "B", "B", "B", "B", "N", "N", "N", "N", "N", "N", "N", "N", "B", "B", "B", "B", "B", "B", "B", "B", "N", "N", "N", "N", "N", "N", "N", "N", "B", "B", "B", "B", "B", "B", "B", "B", "N", "N", "N", "N", "N", "N", "N", "N", "B", "B", "B", "B", "B", "B", "B", "B", "N", "N", "N", "N", "N", "N", "N", "N", "B", "B", "B", "B", "B", "B", "B", "B", "N", "N", "N", "N", "N", "N", "N", "N", "B", "B", "B", "B", "B", "B", "B", "B", "N", "N", "N", "N", "N", "N", "N", "N", "B", "B", "B", "B", "B", "B", "B", "B", "N", "N", "N", "N", "N", "N", "N", "N", "B", "B", "B", "B", "B", "B", "B", "B", "N", "N", "N", "N", "N", "N", "N", "N", "B", "B", "B", "B", "B", "B", "B", "B", "N", "N", "N", "N", "N", "B", "W", "W", "W", "W", "W", "W", "W", "W", "W", "W", "W", "W", "W", "W", "W", "W", "W", "W", "W", "W", "W", "W", "W", "W", "W", "W", "W", "W", "W", "W"], "cartesian_positions_angstrom": [[-2.553, 7.673, -13.047], [0.499, 6.635, -12.997], [-0.499, 3.588, -12.999], [-3.577, 4.591, -13.003], [3.575, 5.633, -13.002], [2.556, 7.665, -11.526], [-1.52, 5.68, -11.414], [1.52, 4.552, -11.424], [0.529, 1.508, -11.384], [-0.532, 8.71, -11.384], [-2.56, 7.67, -10.08], [0.902, 6.525, -9.819], [-0.9, 3.688, -9.824], [3.745, 6.007, -9.825], [-3.757, 4.19, -9.819], [1.198, 4.014, -8.992], [-1.214, 6.207, -8.996], [-1.048, 8.928, -8.948], [1.057, 1.291, -8.947], [1.277, 7.748, -8.188], [-1.282, 2.472, -8.19], [1.283, 2.594, -8.163], [-1.284, 7.626, -8.167], [-1.274, 5.094, -8.082], [1.269, 5.126, -8.08], [-3.851, 5.236, -8.049], [3.853, 4.985, -8.048], [-2.556, 2.553, -7.336], [-0.074, 2.544, -7.244], [0.07, 7.675, -7.242], [-2.548, 5.11, -7.216], [2.546, 5.108, -7.218], [-0.003, 5.11, -7.203], [2.554, 2.554, -7.19], [5.111, 5.11, -7.174], [2.557, 6.388, -6.339], [-2.559, 3.828, -6.338], [-0.014, 3.817, -6.322], [0.011, 6.401, -6.322], [-2.547, 6.403, -6.307], [-0.01, 1.288, -6.307], [0.007, 8.932, -6.307], [2.545, 3.817, -6.309], [-1.291, 3.827, -5.428], [1.289, 6.39, -5.429], [-1.291, 1.286, -5.422], [1.288, 8.932, -5.421], [1.266, 3.819, -5.414], [-1.268, 6.399, -5.413], [1.275, 1.284, -5.41], [-1.278, 8.934, -5.41], [-1.277, 5.11, -4.52], [1.279, 5.106, -4.52], [-3.828, 5.11, -4.518], [3.829, 5.108, -4.518], [-1.283, 2.556, -4.512], [1.283, 7.661, -4.513], [1.275, 2.553, -4.506], [-1.274, 7.665, -4.506], [5.11, 5.11, -3.617], [-0.004, 2.555, -3.611], [-2.555, 2.555, -3.613], [-2.553, 5.111, -3.615], [2.556, 2.555, -3.608], [2.554, 5.109, -3.614], [0.0, 5.11, -3.619], [0.004, 7.665, -3.611], [0.0, 1.278, -2.71], [0.0, 3.832, -2.71], [-2.555, 3.832, -2.71], [-2.555, 6.387, -2.71], [2.555, 3.832, -2.71], [2.555, 6.387, -2.71], [0.0, 6.387, -2.71], [0.0, 8.942, -2.71], [-3.832, 3.832, -1.807], [1.278, 1.278, -1.807], [3.832, 6.387, -1.807], [-1.278, 3.832, -1.807], [-1.278, 6.387, -1.807], [3.832, 3.832, -1.807], [1.278, 3.832, -1.807], [1.278, 6.387, -1.807], [-3.832, 5.11, -0.903], [1.278, 2.555, -0.903], [-1.278, 2.555, -0.903], [-1.278, 5.11, -0.903], [-1.278, 7.665, -0.903], [3.832, 5.11, -0.903], [1.278, 5.11, -0.903], [1.278, 7.665, -0.903], [-2.555, 2.555, 0.0], [-2.555, 5.11, 0.0], [5.11, 5.11, 0.0], [0.0, 2.555, 0.0], [0.0, 5.11, 0.0], [0.0, 7.665, 0.0], [2.555, 2.555, 0.0], [2.555, 5.11, 0.0], [-2.555, 3.832, 0.903], [-2.555, 6.387, 0.903], [0.0, 1.278, 0.903], [0.0, 3.832, 0.903], [0.0, 6.387, 0.903], [0.0, 8.942, 0.903], [2.555, 3.832, 0.903], [2.555, 6.387, 0.903], [3.832, 6.387, 1.807], [-1.278, 3.832, 1.807], [-3.832, 3.832, 1.807], [1.278, 1.278, 1.807], [1.278, 3.832, 1.807], [1.278, 6.387, 1.807], [-1.278, 6.387, 1.807], [3.832, 3.832, 1.807], [-1.278, 2.555, 2.71], [-1.278, 5.11, 2.71], [-3.832, 5.11, 2.71], [1.278, 2.555, 2.71], [1.278, 5.11, 2.71], [1.278, 7.665, 2.71], [-1.278, 7.665, 2.71], [3.832, 5.11, 2.71], [5.11, 5.108, 3.611], [0.002, 2.556, 3.609], [2.553, 7.665, 3.614], [-2.556, 5.109, 3.61], [2.555, 2.553, 3.612], [2.554, 5.108, 3.61], [0.002, 5.106, 3.611], [0.0, 7.663, 3.607], [0.001, 6.387, 4.509], [2.552, 6.384, 4.514], [-2.557, 3.834, 4.517], [-2.551, 6.383, 4.514], [0.001, 1.279, 4.509], [-0.0, 8.937, 4.513], [2.555, 3.833, 4.518], [0.0, 3.828, 4.516], [3.835, 3.841, 5.412], [-1.27, 6.384, 5.412], [3.832, 6.399, 5.409], [-1.276, 3.83, 5.417], [-3.839, 3.835, 5.42], [1.278, 1.28, 5.411], [1.273, 6.39, 5.418], [1.277, 3.837, 5.421], [3.836, 5.128, 6.312], [-1.272, 7.666, 6.308], [-1.276, 2.555, 6.321], [-1.266, 5.102, 6.308], [-3.838, 5.118, 6.317], [1.273, 7.664, 6.329], [1.278, 2.552, 6.322], [1.28, 5.12, 6.33], [-2.544, 5.092, 7.199], [5.101, 5.135, 7.217], [2.566, 5.138, 7.213], [-2.544, 7.647, 7.196], [-0.008, 7.651, 7.22], [-0.008, 2.571, 7.23], [-2.554, 2.572, 7.234], [0.003, 5.1, 7.238], [-2.538, 6.344, 8.089], [2.563, 3.85, 8.084], [0.004, 8.955, 8.107], [-2.538, 3.852, 8.125], [-0.03, 1.309, 8.158], [2.564, 6.396, 8.154], [-0.021, 6.392, 8.151], [-0.001, 3.808, 8.152], [-1.274, 8.957, 8.847], [-3.82, 6.366, 8.987], [-1.31, 1.554, 9.048], [-1.298, 6.159, 9.003], [1.276, 3.824, 9.049], [-3.783, 3.84, 9.061], [1.265, 6.39, 9.102], [-1.282, 3.864, 9.096], [1.583, 2.491, 9.865], [-3.863, 5.129, 9.886], [1.153, 5.087, 9.898], [1.382, 7.688, 9.914], [-1.329, 8.778, 10.225], [-2.059, 7.446, 10.443], [-0.876, 5.33, 11.103], [-1.828, 2.382, 11.173], [-4.04, 6.28, 11.465], [0.312, 8.431, 11.479], [2.199, 4.459, 11.491], [0.175, 3.33, 12.952], [-1.839, 7.344, 12.932], [-2.836, 4.328, 12.963], [4.232, 5.392, 12.992], [1.206, 6.408, 12.986], [-0.821, 5.36, 14.485], [-1.858, 2.304, 14.51], [1.209, 1.279, 14.507], [0.183, 8.434, 14.525], [2.218, 4.324, 14.534], [-1.863, 7.406, 16.072], [-2.879, 4.348, 16.072], [1.213, 6.395, 16.078], [0.188, 3.33, 16.086], [4.282, 5.367, 16.09], [2.227, 4.344, 17.625], [1.204, 1.276, 17.629], [0.189, 8.435, 17.638], [-0.832, 5.372, 17.63], [-1.854, 2.304, 17.638], [1.214, 6.381, 19.212], [0.19, 3.325, 19.219], [4.275, 5.359, 19.222], [-1.858, 7.415, 19.214], [-2.877, 4.344, 19.179]]}}], "run_times": ["structure search with the learned potential PET-MAD, 2 runs (144 to 215 atoms): 739 to 1,055 s each on 16 vCPUs (AMD EPYC, Intel Xeon).", "r²SCAN relaxation in our DFT code (215 atoms): 399 s on 16 vCPUs (AMD EPYC).", "r²SCAN single point in our DFT code (215 atoms): 660 s on 16 vCPUs (AMD EPYC)."]}